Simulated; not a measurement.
{"formula": "KCaAlTe3", "space_group": "Cmcm", "property": "effective masses", "method": {"name": "r²SCAN+rVV10 without spin–orbit coupling or phonons, as the bare bands' conductivity masses, averaged over each edge's carriers at 300 K", "program": "The DFT code and BoltzTraP2 26.3.1", "known_error": "In our tests against HSE06 with spin–orbit coupling, r²SCAN's mean masses were 8% off for the electrons of 12 semiconductors and 13% off for the holes of nine, which were mostly too light."}, "notes": ["A carrier's mass is the harmonic mean over directions.", "The distance to the next band is the least at one k-point, among the states within 0.1 eV of the edge.", "Spin–orbit coupling on its heavy atoms can change the masses markedly.", "Values are capped at 50 mₑ. A heavier mass is only rough, and the interpolation's noise can make it far too light.", "The remaining notes are on the crystal's structure and ground state.", "The gap in r²SCAN+rVV10 is typically 20 to 30% too narrow, by our tests.", "With spin–orbit coupling a gap in r²SCAN+rVV10 is usually too narrow, so it needn't be nearer the real one than the gap without."], "values": {"electron_mass_mₑ": 0.34, "electron_masses_by_direction_mₑ": {"along a": 0.15, "along c": 0.63, "along b": 1.2}, "electron_density_of_states_mass_mₑ": 0.45, "effective_density_of_conduction_states_at_300_K_per_cm3": 7.5e+18, "conduction_bottom_at": "Γ", "distance_to_the_next_conduction_band_eV": 0.3, "hole_mass_mₑ": 0.72, "hole_masses_by_direction_mₑ": {"along a": 0.27, "along b": 2.1, "along c": "over 50"}, "hole_density_of_states_mass_mₑ": 2.8, "effective_density_of_valence_states_at_300_K_per_cm3": 1.2e+20, "valence_top_at": "Γ", "distance_to_the_next_valence_band_eV": 0.0}, "structure": {"cell": {"a": 4.368, "b": 15.488, "c": 12.083}, "sites": [["K", "4c", 0, 0.2534, 0.25], ["Ca", "4a", 0, 0, 0], ["Al", "4c", 0, 0.5443, 0.25], ["Te", "4c", 0, 0.9359, 0.25], ["Te", "8f", 0, 0.3645, 0.5718]], "relaxed_in": "r²SCAN+rVV10", "starting_structure": "a calculated one from the Alexandria database"}, "ground_state": {"method": "r²SCAN+rVV10", "program": "dft", "energy_above_hull_meV_per_atom": 35, "magnetic_order": "none"}, "notes_on_the_results": {"notes": ["Holes, whose edge lies at Γ: 0.27 mₑ along a, 2.07 along b and 330 along c, with a harmonic mean of 0.72. Their density-of-states mass, with all bands and valleys, is 2.76 mₑ. At the edge's own wavevector, the next band lies 0.01 eV lower. Among the states within 0.1 eV of the edge, that vertical distance falls to zero."]}, "run_times": {"this_property": ["r²SCAN+rVV10 single point with band energies, 6 runs (12 atoms, 24 k-points): from 13 s (bands at 34 k-points) to 22 s (bands at 206 k-points) on 16 vCPUs (Intel Xeon), summing to 1.8 min.", "r²SCAN+rVV10 single point with band energies (12 atoms, 24 k-points, bands at 1 k-point): 10 s on 4 vCPUs (Intel Xeon).", "BoltzTraP2, band interpolation and Boltzmann transport (12 atoms, 6 bands, 552 irreducible k-points): 13 s on 4 vCPUs (AMD EPYC).", "Together these used 31 vCPU-minutes."]}}